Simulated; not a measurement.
{"material": "amorphous SiO₂/largely crystalline HfO₂ with an oxide layer of 75% Y and 25% Tl", "family": "dipole layers between amorphous silica and largely crystalline hafnia", "design": {"dopant": "Tl", "codopant": "Y", "share": 75}, "added_cations_1e14_per_cm2": {"Tl": 1.81, "Y": 5.44}, "method": "Learned potentials made this structure. NEP89 quenched the two films, and PET-MAD relaxed them, and then, with every mass set to 25 u, melted the middle of the stack at 5000 K, held it at 3200 K for 4.5 ps, cooled it to 1400 K in 9 ps and then to 100 K, and relaxed it. r²SCAN at 500 eV (PAW, Γ point, dipole correction) then relaxed it for up to 12 steps, towards 0.12 eV/Å. Atoms tagged 0 stayed where the potentials put them, and those tagged 2 moved as one body. The undoped stacks' and crystalline oxides' values were calculated beforehand in the DFT code, with the same PAW files. A threshold shift is the vacuum step of a blank, which is the same stack with a layer of HfO₂, less this stack's.", "check_against_measurements": "This method missed its check: for six elements, differences between mean shifts were 0.32 V off, where 0.25 was allowed and predicting no change gives 0.44. That supports a large change's direction, and not its size. The other quantities are unchecked. No measured shift was compared for Tl. Measured with Y alone, in other stacks: −0.14 V for 0.1 nm of its oxide, and −0.22 V for 0.7 nm (Zheng et al., IEEE Transactions on Electron Devices, 2022).", "limits": "There is no silicon channel, gate metal or fixed charge, and the layer was put at the interface by hand. The potentials have no explicit long-range electrostatics. PET-MAD's energies favour large dipoles more than r²SCAN's do, so it probably exaggerates differences between layers. The slab's free faces can set its gap. The melt's height is fixed by an assumed volume for each oxide, which the added thickness mostly repeats.", "note": "This is one small glass. Its step scatters from glass to glass by 0.6 to 1.2 V, depending on the layer, so only the mean of many is a prediction. A state's shares are as the DFT code divides it among the atoms, and another division would give other shares.", "zero_of_the_shifts": "The blank only adds HfO₂ to HfO₂, which should shift nothing, yet its vacuum step lies 0.26 ± 0.05 V from that of the stack with no layer, for an unknown cause. So the zero of these shifts is unsure by about that much, and those from the blank were mostly more negative than the measured ones.", "threshold_shift_of_all_cells_V": {"mean": -0.614, "standard_error": 0.071, "cells": 126, "mean_from_the_stack_with_no_layer": -0.345}, "r2SCAN": {"vacuum_step_hafnia_less_silica_eV": -0.305, "slab_gap_eV": 3.583, "highest_filled_state_shares": {"O": 0.95, "Si": 0.0, "Hf": 0.05, "Y": 0.0, "Tl": 0.0}, "lowest_empty_state_shares": {"O": 0.42, "Si": 0.03, "Hf": 0.0, "Y": 0.13, "Tl": 0.42}, "threshold_shift_V": -1.313, "largest_force_left_eV_per_angstrom": 0.106, "dopants": {"Tl": {"effective_coordination_number": 4.52, "oxygen_bond_angstrom": 2.836, "share_of_its_oxygens_on_Si": 0.83, "share_of_its_oxygens_on_Hf": 0.25}, "Y": {"effective_coordination_number": 4.76, "oxygen_bond_angstrom": 2.245, "share_of_its_oxygens_on_Si": 0.5, "share_of_its_oxygens_on_Hf": 0.5}}, "Si_O_Si_bridges": 43, "oxygens_on_one_Si": 10, "O_O_bonds": 0}, "structure_from_the_learned_potentials": {"cell_angstrom": [10.5, 10.5, 30.0], "elements": "O O O O O O Si Si O Si Si O Si Si O O O Si O O O O O Si O Si O O O O O O Si O O Si Si Si O Si O O O O Si O O O Si O O Si Si Si O Si O O O Si O Si O O O Si O O O Si O O O Hf O Hf O O Hf O O O O O Hf Hf O O O O O O Hf O Hf O O O O Hf O O O O O O Hf Hf Hf Hf O O Hf O O O Hf Hf O O O Hf O O O Hf Hf Hf O Hf O O O Hf Hf O O Hf O O O O O Hf O O Y O O Y Y Y O O O O O Y Tl O Tl Y", "tags": "010010110101110000001111100001100101110110010101000011100010001111111111211221122212122212112112111122211112121122222122212122222121121112112111111111111111111111", "positions_angstrom": [[6.141, 8.973, 7.767], [1.955, 6.826, 12.872], [9.391, 1.949, 9.527], [10.166, 5.298, 6.721], [0.881, 7.705, 10.359], [6.963, 2.756, 8.88], [8.39, 3.227, 9.691], [2.14, 1.805, 11.71], [1.742, 6.793, 5.949], [3.98, 8.587, 10.891], [8.683, 5.002, 7.327], [8.827, 0.381, 11.67], [9.057, 4.253, 12.685], [1.572, 10.157, 16.226], [5.403, 3.307, 6.922], [3.148, 7.397, 8.126], [1.824, 9.548, 8.45], [3.17, 6.574, 6.721], [3.683, 3.306, 8.9], [4.172, 9.455, 9.517], [5.331, 8.778, 11.808], [9.95, 1.634, 15.036], [10.288, 8.283, 12.699], [3.527, 3.255, 10.481], [3.948, 6.984, 10.529], [0.199, 6.823, 6.472], [8.494, 9.266, 7.043], [4.538, 7.1, 5.993], [6.724, 8.22, 5.472], [3.748, 1.765, 11.199], [2.916, 4.664, 13.555], [7.877, 6.436, 7.106], [0.592, 8.653, 9.037], [1.95, 3.26, 10.911], [10.077, 9.801, 9.521], [9.045, 0.409, 10.069], [1.283, 7.942, 11.915], [6.028, 7.382, 12.362], [7.638, 0.006, 9.282], [8.994, 7.27, 13.333], [3.112, 9.77, 16.804], [3.407, 5.007, 6.973], [8.854, 4.558, 8.901], [3.279, 6.671, 15.285], [5.357, 8.448, 6.41], [8.225, 3.735, 13.96], [4.016, 9.436, 6.752], [0.18, 3.943, 12.846], [8.147, 7.855, 6.261], [7.968, 3.675, 6.642], [6.979, 1.038, 6.934], [7.304, 10.127, 7.755], [1.575, 3.717, 13.663], [5.032, 5.781, 10.344], [4.785, 6.679, 13.215], [4.506, 4.257, 7.889], [0.11, 7.644, 7.874], [5.345, 5.358, 8.802], [7.441, 7.833, 13.019], [3.329, 9.028, 8.201], [9.567, 7.525, 5.493], [6.842, 2.643, 7.27], [8.374, 3.604, 11.295], [6.79, 2.59, 20.716], [2.621, 8.93, 11.73], [0.523, 2.437, 15.999], [4.452, 4.44, 11.08], [1.418, 9.854, 14.657], [6.336, 6.331, 11.143], [3.247, 6.272, 13.724], [1.116, 0.638, 11.529], [2.054, 2.185, 13.308], [10.324, 3.592, 24.526], [3.239, 9.28, 19.263], [10.31, 7.839, 20.559], [10.322, 10.282, 23.001], [5.073, 9.164, 22.713], [6.813, 5.324, 20.795], [5.009, 6.66, 20.304], [5.072, 6.442, 22.514], [5.073, 3.912, 22.704], [6.821, 3.593, 24.524], [3.445, 3.615, 17.109], [8.572, 9.167, 22.708], [5.124, 1.41, 20.411], [6.822, 5.031, 22.994], [10.325, 6.398, 24.466], [10.32, 1.149, 24.478], [8.465, 2.821, 18.901], [1.572, 9.162, 22.709], [6.77, 7.804, 20.268], [3.331, 5.303, 20.802], [1.572, 7.69, 24.098], [3.394, 0.032, 20.89], [3.228, 4.014, 19.103], [8.573, 3.917, 22.712], [8.686, 8.036, 18.609], [6.731, 8.899, 16.969], [8.562, 0.068, 18.854], [6.92, 9.34, 18.917], [5.08, 1.191, 22.517], [8.572, 6.445, 22.511], [3.32, 8.838, 24.528], [6.79, 0.032, 20.789], [7.152, 4.408, 17.04], [1.629, 0.091, 19.029], [6.838, 4.028, 19.175], [1.572, 2.443, 24.102], [8.61, 6.718, 20.348], [5.072, 7.691, 24.101], [10.306, 5.286, 20.824], [5.212, 2.698, 18.743], [10.325, 5.029, 22.995], [3.323, 6.396, 24.47], [1.577, 6.439, 22.512], [10.321, 8.84, 24.525], [3.322, 10.276, 23.0], [10.373, 9.335, 19.052], [6.822, 6.399, 24.469], [6.823, 8.84, 24.526], [8.574, 1.197, 22.517], [1.55, 1.477, 20.448], [1.574, 3.91, 22.708], [1.536, 5.313, 18.854], [3.324, 3.59, 24.525], [3.324, 5.028, 22.995], [8.572, 7.695, 24.096], [5.074, 2.445, 24.099], [3.325, 1.148, 24.469], [8.525, 1.415, 20.41], [1.569, 1.19, 22.52], [1.615, 8.053, 18.838], [5.042, 5.271, 18.764], [6.823, 10.282, 23.002], [10.281, 3.925, 19.125], [10.293, 0.047, 20.822], [4.703, 7.944, 18.584], [8.573, 2.444, 24.103], [5.771, 2.368, 15.804], [10.261, 2.571, 20.65], [6.827, 1.15, 24.477], [3.376, 2.547, 20.553], [1.525, 2.834, 18.924], [1.547, 6.672, 20.383], [9.105, 7.178, 14.918], [8.652, 5.423, 18.811], [8.012, 2.771, 15.909], [6.016, 6.526, 15.904], [10.09, 3.219, 17.058], [5.146, 4.581, 16.222], [4.755, 8.13, 16.426], [7.942, 6.839, 16.758], [3.326, 7.827, 20.705], [5.004, 0.082, 18.757], [1.691, 1.348, 16.417], [9.071, 5.881, 12.516], [1.235, 3.69, 15.229], [10.485, 0.235, 13.315], [6.432, 1.085, 12.226], [0.316, 9.538, 17.026], [1.017, 6.565, 16.533], [4.202, 1.553, 17.032]]}, "structure_after_r2SCAN": {"cell_angstrom": [10.5, 10.5, 30.0], "elements": "O O O O O O Si Si O Si Si O Si Si O O O Si O O O O O Si O Si O O O O O O Si O O Si Si Si O Si O O O O Si O O O Si O O Si Si Si O Si O O O Si O Si O O O Si O O O Si O O O Hf O Hf O O Hf O O O O O Hf Hf O O O O O O Hf O Hf O O O O Hf O O O O O O Hf Hf Hf Hf O O Hf O O O Hf Hf O O O Hf O O O Hf Hf Hf O Hf O O O Hf Hf O O Hf O O O O O Hf O O Y O O Y Y Y O O O O O Y Tl O Tl Y", "tags": "010010110101110000001111100001100101110110010101000011100010001111111111211221122212122212112112111122211112121122222122212122222121121112112111111111111111111111", "positions_angstrom": [[6.141, 8.973, 7.767], [1.926, 6.825, 12.849], [9.391, 1.949, 9.527], [10.166, 5.298, 6.721], [0.909, 7.694, 10.332], [6.963, 2.756, 8.88], [8.384, 3.22, 9.676], [2.125, 1.784, 11.612], [1.742, 6.793, 5.949], [3.971, 8.587, 10.888], [8.683, 5.002, 7.327], [8.79, 0.394, 11.648], [9.028, 4.293, 12.606], [1.51, 10.153, 16.032], [5.403, 3.307, 6.922], [3.148, 7.397, 8.126], [1.824, 9.548, 8.45], [3.17, 6.574, 6.721], [3.683, 3.306, 8.9], [4.172, 9.455, 9.517], [5.314, 8.794, 11.804], [9.889, 1.657, 14.873], [10.271, 8.295, 12.613], [3.548, 3.264, 10.48], [3.941, 6.987, 10.507], [0.199, 6.823, 6.472], [8.494, 9.266, 7.043], [4.538, 7.1, 5.993], [6.724, 8.22, 5.472], [3.755, 1.766, 11.179], [2.888, 4.622, 13.375], [7.877, 6.436, 7.106], [0.592, 8.653, 9.037], [1.962, 3.267, 10.86], [10.077, 9.801, 9.521], [9.043, 0.41, 10.059], [1.278, 7.952, 11.893], [6.022, 7.395, 12.331], [7.638, 0.006, 9.282], [8.992, 7.279, 13.227], [3.038, 9.751, 16.604], [3.407, 5.007, 6.973], [8.854, 4.558, 8.901], [3.289, 6.51, 15.211], [5.357, 8.448, 6.41], [8.198, 3.813, 13.886], [4.016, 9.436, 6.752], [0.14, 3.948, 12.702], [8.147, 7.855, 6.261], [7.968, 3.675, 6.642], [6.979, 1.038, 6.934], [7.304, 10.127, 7.755], [1.528, 3.71, 13.517], [5.033, 5.79, 10.338], [4.75, 6.672, 13.128], [4.506, 4.257, 7.889], [0.11, 7.644, 7.874], [5.345, 5.358, 8.802], [7.443, 7.86, 12.949], [3.329, 9.028, 8.201], [9.567, 7.525, 5.493], [6.842, 2.643, 7.27], [8.311, 3.598, 11.262], [6.7, 2.581, 20.484], [2.617, 8.934, 11.72], [0.468, 2.454, 15.832], [4.486, 4.438, 11.075], [1.411, 9.853, 14.455], [6.342, 6.359, 11.104], [3.229, 6.212, 13.632], [1.1, 0.632, 11.373], [1.971, 2.154, 13.206], [10.224, 3.579, 24.27], [3.15, 9.275, 19.012], [10.224, 7.837, 20.315], [10.222, 10.269, 22.745], [4.972, 9.151, 22.457], [6.708, 5.314, 20.549], [4.916, 6.649, 20.059], [4.971, 6.429, 22.258], [4.973, 3.899, 22.448], [6.72, 3.58, 24.267], [3.36, 3.58, 16.876], [8.472, 9.154, 22.452], [5.031, 1.399, 20.167], [6.722, 5.018, 22.738], [10.224, 6.385, 24.21], [10.22, 1.136, 24.222], [8.351, 2.8, 18.628], [1.471, 9.149, 22.453], [6.68, 7.79, 20.046], [3.242, 5.294, 20.542], [1.471, 7.677, 23.842], [3.3, 0.027, 20.63], [3.125, 3.998, 18.866], [8.473, 3.904, 22.456], [8.582, 8.031, 18.394], [6.656, 8.904, 16.734], [8.465, 0.061, 18.597], [6.828, 9.319, 18.692], [4.98, 1.178, 22.261], [8.472, 6.432, 22.255], [3.219, 8.825, 24.272], [6.695, 0.018, 20.527], [7.066, 4.434, 16.836], [1.538, 0.086, 18.778], [6.737, 4.014, 18.958], [1.472, 2.43, 23.846], [8.524, 6.715, 20.12], [4.971, 7.678, 23.844], [10.215, 5.284, 20.582], [5.131, 2.7, 18.508], [10.224, 5.016, 22.738], [3.222, 6.383, 24.214], [1.476, 6.426, 22.256], [10.22, 8.827, 24.269], [3.222, 10.264, 22.744], [10.274, 9.328, 18.812], [6.721, 6.386, 24.213], [6.722, 8.828, 24.27], [8.473, 1.184, 22.261], [1.455, 1.462, 20.199], [1.474, 3.897, 22.452], [1.437, 5.304, 18.616], [3.223, 3.577, 24.269], [3.223, 5.015, 22.739], [8.471, 7.682, 23.84], [4.974, 2.432, 23.843], [3.224, 1.135, 24.213], [8.428, 1.403, 20.157], [1.468, 1.177, 22.264], [1.524, 8.044, 18.589], [4.951, 5.272, 18.492], [6.722, 10.27, 22.746], [10.187, 3.924, 18.912], [10.196, 0.04, 20.56], [4.657, 7.956, 18.359], [8.472, 2.431, 23.847], [5.723, 2.357, 15.598], [10.15, 2.559, 20.404], [6.726, 1.137, 24.221], [3.289, 2.536, 20.298], [1.426, 2.829, 18.696], [1.459, 6.67, 20.14], [9.104, 7.131, 14.799], [8.569, 5.417, 18.583], [7.95, 2.78, 15.801], [5.979, 6.534, 15.672], [10.027, 3.247, 16.867], [5.057, 4.609, 16.042], [4.714, 8.133, 16.21], [7.875, 6.777, 16.582], [3.238, 7.82, 20.448], [4.914, 0.085, 18.507], [1.621, 1.343, 16.224], [9.066, 5.911, 12.375], [1.19, 3.709, 15.078], [10.46, 0.29, 13.198], [6.447, 1.215, 12.329], [0.225, 9.542, 16.785], [0.961, 6.57, 16.342], [4.138, 1.544, 16.805]]}, "run_times": ["melt and quench of 2 cells with the learned potential PET-MAD, 64 runs (162 atoms): 1,993 to 5,493 s each on 4 vCPUs (AMD EPYC, Intel Xeon).", "r²SCAN relaxation, 126 runs (162 atoms): 98 to 1,571 s each on 16 vCPUs (AMD EPYC, Intel Xeon).", "HSE06 single point, 3 runs (162 atoms): 834 to 1,563 s each on 16 vCPUs (Intel Xeon)."]}